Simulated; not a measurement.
{"formula": "Cu(C5H6N2)2(C2O4)·H2O", "space_group": "C2", "property": "a calculation that gave no result", "of": {"calculation": "magnetocrystalline anisotropy", "settings": {"functional": "r2SCAN", "self-consistent": false}}, "method": {"name": "magnetocrystalline anisotropy, for the crystal as relaxed in r²SCAN+rVV10", "program": "dft"}, "notes": ["The remaining notes are on the crystal's structure and ground state.", "r²SCAN binds monovalent Cu in oxides too weakly against divalent Cu and the metal, by about 0.1 eV for each Cu atom in our test against measurement. So it makes Cu₂O unstable against CuO and Cu, though the real one is stable.", "Without a U, the gap in r²SCAN+rVV10 of a compound with moments on an open d shell can be several times too narrow.", "r²SCAN+rVV10 can choose the wrong magnetic order, or give one to a crystal that really has none."], "structure": {"cell": {"a": 16.596, "b": 6.108, "c": 6.791, "beta": 107.47}, "sites": [["Cu", "2a", 0, 0.0114, 0], ["C", "4c", 0.0052, 0.8362, 0.3897], ["C", "4c", 0.1588, 0.7835, 0.0741], ["C", "4c", 0.1732, 0.1149, 0.2432], ["C", "4c", 0.2029, 0.3912, 0.7129], ["C", "4c", 0.2416, 0.5832, 0.6679], ["C", "4c", 0.2432, 0.7377, 0.156], ["O", "2a", 0, 0.3767, 0], ["O", "4c", 0.0122, 0.012, 0.7129], ["O", "4c", 0.0286, 0.6616, 0.3305], ["N", "4c", 0.1197, 0.3572, 0.6368], ["N", "4c", 0.1228, 0.9699, 0.1138], ["H", "4c", 0.0082, 0.4734, 0.1185], ["H", "4c", 0.0826, 0.4661, 0.5364], ["H", "4c", 0.0916, 0.2222, 0.673], ["H", "4c", 0.1171, 0.6672, 0.972], ["H", "4c", 0.1427, 0.2625, 0.2731], ["H", "4c", 0.2042, 0.7073, 0.5667], ["H", "4c", 0.2319, 0.0846, 0.8814]], "relaxed_in": "r²SCAN+rVV10", "starting_structure": "a measured one from the Crystallography Open Database"}, "ground_state": {"method": "r²SCAN+rVV10", "program": "dft", "energy_above_hull_meV_per_atom": 169, "magnetic_order": "antiferromagnetic"}, "notes_on_the_results": {"notes": ["The anisotropy is not settled, since second variation couldn't be solved, and self-consistent runs alone aren't made for an order of so low a symmetry. The finest k-mesh has 25 points, with a smearing of 0.05 eV."]}, "run_times": {"this_calculation": ["r²SCAN single point with force-theorem magnetic anisotropy, stopped by an error (72 atoms, 25 k-points, spin-polarised): 6.9 min on 16 vCPUs (Intel Xeon).", "r²SCAN single point (72 atoms, 25 k-points, spin-polarised): 54 s on 16 vCPUs (AMD EPYC).", "pymatgen, Ewald sums of magnetic dipoles: 1 s on 4 vCPUs (AMD EPYC).", "Together these used 2.1 vCPU-hours."]}}